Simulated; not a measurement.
{"material": "amorphous Zn₀.₇Ti₀.₃O₁.₃ on 4H-SiC", "family": "amorphous insulators on GaN and silicon carbide", "design": {"channel": "4H-SiC", "host": "Zn", "guest": "Ti", "share": 0.3, "nitrogen": 0}, "what": "one periodic stack of amorphous Zn₀.₇Ti₀.₃O₁.₃ and 4H-SiC(0001), with two interfaces", "formula": "Ti15Zn35C120H24O77Si120", "method": "Quenched from the melt with the learned potential PET-MAD, and partly relaxed in r²SCAN with the channel's inner planes held. The barriers use this stack's line-up, HSE06 edges for the channel, and dielectric-dependent PBE0 edges for the vibrating glass. The channel is two mirrored halves, whose backs are capped with hydrogen and face each other across a gap.", "check_against_measurements": {"summary": "Barriers for holes were compared with 18 photoemission values from three groups, mostly of simple oxides on GaN. A change of insulator within one group's values was 0.63 eV off, against 1.03 eV for predicting no change, but among the metal oxides alone it was hardly better than predicting no change. Barriers for electrons failed the same check (1.6 eV off, no better than no change), and oxynitrides, the interface's own dipole and the other properties are unchecked.", "properties": {"barrier for holes": {"bar": "missed, with an error in a change of 0.63 eV, where 0.5 was allowed and predicting no change gives 1.03", "least_change_taken_as_resolved": "0.65 eV"}}, "failed": {"barrier for electrons": "an error in a change of 1.63 eV, against a bar of 0.50 and 1.60 for predicting no change"}}, "known_limit": "Against 12 measured cases on GaN and SiC, ten of this method's conduction edges were within about 0.8 eV, as often high as low. MgO's was about 3 eV too low, and that of an oxide of Al and Ti 1.5 eV too high. So a change in the barrier for electrons between insulators was no better than predicting none.", "caveats": ["By our own rule, a cell is partly crystallised if its cations' strongest Bragg peak is over half a perfect crystal's. Glassy ones have 0.15 to 0.4 of it, and some lie between.", "The hybrid's gaps of these glasses can miss those of real films by about 2 eV either way. Silica's is 9.9 eV against a measured 8.9 (Afanas'ev and Stesmans, 2000), and MgO's barriers on GaN are 2.3 eV for holes and 0.1 for electrons, against a measured 1.2 and 2.8 (Supardan and colleagues, 2019)."], "quench_ps": 13.8, "partly_crystallised": false, "strongest_bragg_peak_of_the_cations": 0.321, "barriers_ev": {"electrons": -0.927, "holes": 2.218}, "r2scan_gap_at_one_k_point_ev": 1.501, "largest_force_left_ev_angstrom": 0.1, "structure_from_learned_potential": {"lattice_angstrom": [[9.228, 5.328, 0.0], [-9.228, 5.328, 0.0], [0.0, 0.0, 47.767]], "sites_fractional": [["Si", 0.001, 0.5019, 0.574], ["Si", 0.167, 0.8349, 0.5738], ["Si", 0.9988, 0.0018, 0.5736], ["Si", 0.166, 0.336, 0.5749], ["Si", 0.3344, 0.6717, 0.5734], ["Si", 0.3321, 0.1708, 0.5756], ["Si", 0.4986, 0.5012, 0.5755], ["Si", 0.6675, 0.8356, 0.5727], ["Si", 0.5018, 0.0026, 0.5734], ["Si", 0.6655, 0.3365, 0.5738], ["Si", 0.8326, 0.6697, 0.5733], ["Si", 0.831, 0.1678, 0.5736], ["C", 0.1662, 0.6684, 0.5604], ["C", 0.3338, 0.0032, 0.5616], ["C", 0.1658, 0.1691, 0.5612], ["C", 0.3333, 0.5028, 0.5614], ["C", 0.501, 0.8359, 0.5601], ["C", 0.4981, 0.3351, 0.5611], ["C", 0.6648, 0.667, 0.5607], ["C", 0.8334, 0.0026, 0.5601], ["C", 0.6659, 0.1692, 0.5603], ["C", 0.8348, 0.5031, 0.5608], ["C", 0.0008, 0.8355, 0.5605], ["C", 0.9991, 0.3345, 0.5611], ["Si", 0.1662, 0.6667, 0.521], ["Si", 0.3334, 0.001, 0.5215], ["Si", 0.1667, 0.1673, 0.5215], ["Si", 0.3335, 0.5003, 0.5216], ["Si", 0.5001, 0.8336, 0.5208], ["Si", 0.4992, 0.3335, 0.5216], ["Si", 0.6658, 0.6661, 0.5212], ["Si", 0.8336, 0.0007, 0.5209], ["Si", 0.6663, 0.1671, 0.521], ["Si", 0.8338, 0.5006, 0.5212], ["Si", 0.0002, 0.8336, 0.5211], ["Si", 1.0, 0.3335, 0.5214], ["C", 0.1667, 0.5, 0.5079], ["C", 0.3333, 0.8333, 0.5079], ["C", 0.1667, 1.0, 0.5079], ["C", 0.3333, 0.3333, 0.5079], ["C", 0.5, 0.6667, 0.5079], ["C", 0.5, 0.1667, 0.5079], ["C", 0.6667, 0.5, 0.5079], ["C", 0.8333, 0.8333, 0.5079], ["C", 0.6667, 1.0, 0.5079], ["C", 0.8333, 0.3333, 0.5079], ["C", 0.0, 0.6667, 0.5079], ["C", 0.0, 0.1667, 0.5079], ["Si", 0.1667, 0.5, 0.4683], ["Si", 0.3333, 0.8333, 0.4683], ["Si", 0.1667, 1.0, 0.4683], ["Si", 0.3333, 0.3333, 0.4683], ["Si", 0.5, 0.6667, 0.4683], ["Si", 0.5, 0.1667, 0.4683], ["Si", 0.6667, 0.5, 0.4683], ["Si", 0.8333, 0.8333, 0.4683], ["Si", 0.6667, 1.0, 0.4683], ["Si", 0.8333, 0.3333, 0.4683], ["Si", 0.0, 0.6667, 0.4683], ["Si", 0.0, 0.1667, 0.4683], ["C", 0.1667, 0.6667, 0.4551], ["C", 0.3333, 0.0, 0.4551], ["C", 0.1667, 0.1667, 0.4551], ["C", 0.3333, 0.5, 0.4551], ["C", 0.5, 0.8333, 0.4551], ["C", 0.5, 0.3333, 0.4551], ["C", 0.6667, 0.6667, 0.4551], ["C", 0.8333, 0.0, 0.4551], ["C", 0.6667, 0.1667, 0.4551], ["C", 0.8333, 0.5, 0.4551], ["C", 0.0, 0.8333, 0.4551], ["C", 0.0, 0.3333, 0.4551], ["Si", 0.1667, 0.6667, 0.4156], ["Si", 0.3333, 0.0, 0.4156], ["Si", 0.1667, 0.1667, 0.4156], ["Si", 0.3333, 0.5, 0.4156], ["Si", 0.5, 0.8333, 0.4156], ["Si", 0.5, 0.3333, 0.4156], ["Si", 0.6667, 0.6667, 0.4156], ["Si", 0.8333, 0.0, 0.4156], ["Si", 0.6667, 0.1667, 0.4156], ["Si", 0.8333, 0.5, 0.4156], ["Si", 0.0, 0.8333, 0.4156], ["Si", 0.0, 0.3333, 0.4156], ["C", 1.0, 0.5, 0.4025], ["C", 0.1667, 0.8333, 0.4025], ["C", 0.0, 0.0, 0.4025], ["C", 0.1667, 0.3333, 0.4025], ["C", 0.3333, 0.6667, 0.4025], ["C", 0.3333, 0.1667, 0.4025], ["C", 0.5, 0.5, 0.4025], ["C", 0.6667, 0.8333, 0.4025], ["C", 0.5, 1.0, 0.4025], ["C", 0.6667, 0.3333, 0.4025], ["C", 0.8333, 0.6667, 0.4025], ["C", 0.8333, 0.1667, 0.4025], ["Si", 1.0, 0.5, 0.3629], ["Si", 0.1667, 0.8333, 0.3629], ["Si", 0.0, 0.0, 0.3629], ["Si", 0.1667, 0.3333, 0.3629], ["Si", 0.3333, 0.6667, 0.3629], ["Si", 0.3333, 0.1667, 0.3629], ["Si", 0.5, 0.5, 0.3629], ["Si", 0.6667, 0.8333, 0.3629], ["Si", 0.5, 1.0, 0.3629], ["Si", 0.6667, 0.3333, 0.3629], ["Si", 0.8333, 0.6667, 0.3629], ["Si", 0.8333, 0.1667, 0.3629], ["C", 0.1667, 0.6667, 0.3497], ["C", 0.3333, 0.0, 0.3497], ["C", 0.1667, 0.1667, 0.3497], ["C", 0.3333, 0.5, 0.3497], ["C", 0.5, 0.8333, 0.3497], ["C", 0.5, 0.3333, 0.3497], ["C", 0.6667, 0.6667, 0.3497], ["C", 0.8333, 0.0, 0.3497], ["C", 0.6667, 0.1667, 0.3497], ["C", 0.8333, 0.5, 0.3497], ["C", 0.0, 0.8333, 0.3497], ["C", 0.0, 0.3333, 0.3497], ["H", 0.1667, 0.6667, 0.3273], ["H", 0.3333, 0.0, 0.3273], ["H", 0.1667, 0.1667, 0.3273], ["H", 0.3333, 0.5, 0.3273], ["H", 0.5, 0.8333, 0.3273], ["H", 0.5, 0.3333, 0.3273], ["H", 0.6667, 0.6667, 0.3273], ["H", 0.8333, 0.0, 0.3273], ["H", 0.6667, 0.1667, 0.3273], ["H", 0.8333, 0.5, 0.3273], ["H", 0.0, 0.8333, 0.3273], ["H", 0.0, 0.3333, 0.3273], ["Si", 0.9964, 0.4953, 0.9985], ["Si", 0.1623, 0.8333, 0.0003], ["Si", 0.9953, 0.9963, 0.9993], ["Si", 0.1641, 0.3305, 0.0002], ["Si", 0.3344, 0.6678, 0.9995], ["Si", 0.3336, 0.1685, 0.9988], ["Si", 0.4993, 0.5012, 0.9998], ["Si", 0.6668, 0.8346, 0.9999], ["Si", 0.4971, 0.0011, 0.9999], ["Si", 0.6658, 0.3331, 0.9995], ["Si", 0.8364, 0.6689, 0.9996], ["Si", 0.8275, 0.1593, 0.0], ["C", 0.1641, 0.6645, 0.0117], ["C", 0.3307, 0.0009, 0.0129], ["C", 0.1649, 0.1643, 0.0121], ["C", 0.3311, 0.4991, 0.013], ["C", 0.4993, 0.8342, 0.013], ["C", 0.4991, 0.3336, 0.0127], ["C", 0.6671, 0.667, 0.0124], ["C", 0.8323, 0.9981, 0.0138], ["C", 0.6649, 0.1664, 0.0129], ["C", 0.8334, 0.4997, 0.0126], ["C", 0.9983, 0.8339, 0.0139], ["C", 0.9967, 0.3301, 0.0124], ["Si", 0.166, 0.666, 0.0521], ["Si", 0.3329, 0.0005, 0.0525], ["Si", 0.1664, 0.166, 0.0523], ["Si", 0.333, 0.4999, 0.0525], ["Si", 0.4999, 0.8336, 0.0525], ["Si", 0.4998, 0.3332, 0.0524], ["Si", 0.6669, 0.6668, 0.0523], ["Si", 0.8333, 0.9996, 0.0528], ["Si", 0.6664, 0.1667, 0.0525], ["Si", 0.8335, 0.5, 0.0523], ["Si", 0.9996, 0.8336, 0.0529], ["Si", 0.9993, 0.3329, 0.0524], ["C", 0.1667, 0.5, 0.0658], ["C", 0.3333, 0.8333, 0.0658], ["C", 0.1667, 1.0, 0.0658], ["C", 0.3333, 0.3333, 0.0658], ["C", 0.5, 0.6667, 0.0658], ["C", 0.5, 0.1667, 0.0658], ["C", 0.6667, 0.5, 0.0658], ["C", 0.8333, 0.8333, 0.0658], ["C", 0.6667, 1.0, 0.0658], ["C", 0.8333, 0.3333, 0.0658], ["C", 0.0, 0.6667, 0.0658], ["C", 0.0, 0.1667, 0.0658], ["Si", 0.1667, 0.5, 0.1054], ["Si", 0.3333, 0.8333, 0.1054], ["Si", 0.1667, 1.0, 0.1054], ["Si", 0.3333, 0.3333, 0.1054], ["Si", 0.5, 0.6667, 0.1054], ["Si", 0.5, 0.1667, 0.1054], ["Si", 0.6667, 0.5, 0.1054], ["Si", 0.8333, 0.8333, 0.1054], ["Si", 0.6667, 1.0, 0.1054], ["Si", 0.8333, 0.3333, 0.1054], ["Si", 0.0, 0.6667, 0.1054], ["Si", 0.0, 0.1667, 0.1054], ["C", 0.1667, 0.6667, 0.1186], ["C", 0.3333, 0.0, 0.1186], ["C", 0.1667, 0.1667, 0.1186], ["C", 0.3333, 0.5, 0.1186], ["C", 0.5, 0.8333, 0.1186], ["C", 0.5, 0.3333, 0.1186], ["C", 0.6667, 0.6667, 0.1186], ["C", 0.8333, 0.0, 0.1186], ["C", 0.6667, 0.1667, 0.1186], ["C", 0.8333, 0.5, 0.1186], ["C", 0.0, 0.8333, 0.1186], ["C", 0.0, 0.3333, 0.1186], ["Si", 0.1667, 0.6667, 0.1581], ["Si", 0.3333, 0.0, 0.1581], ["Si", 0.1667, 0.1667, 0.1581], ["Si", 0.3333, 0.5, 0.1581], ["Si", 0.5, 0.8333, 0.1581], ["Si", 0.5, 0.3333, 0.1581], ["Si", 0.6667, 0.6667, 0.1581], ["Si", 0.8333, 0.0, 0.1581], ["Si", 0.6667, 0.1667, 0.1581], ["Si", 0.8333, 0.5, 0.1581], ["Si", 0.0, 0.8333, 0.1581], ["Si", 0.0, 0.3333, 0.1581], ["C", 1.0, 0.5, 0.1712], ["C", 0.1667, 0.8333, 0.1712], ["C", 0.0, 0.0, 0.1712], ["C", 0.1667, 0.3333, 0.1712], ["C", 0.3333, 0.6667, 0.1712], ["C", 0.3333, 0.1667, 0.1712], ["C", 0.5, 0.5, 0.1712], ["C", 0.6667, 0.8333, 0.1712], ["C", 0.5, 1.0, 0.1712], ["C", 0.6667, 0.3333, 0.1712], ["C", 0.8333, 0.6667, 0.1712], ["C", 0.8333, 0.1667, 0.1712], ["Si", 1.0, 0.5, 0.2108], ["Si", 0.1667, 0.8333, 0.2108], ["Si", 0.0, 0.0, 0.2108], ["Si", 0.1667, 0.3333, 0.2108], ["Si", 0.3333, 0.6667, 0.2108], ["Si", 0.3333, 0.1667, 0.2108], ["Si", 0.5, 0.5, 0.2108], ["Si", 0.6667, 0.8333, 0.2108], ["Si", 0.5, 1.0, 0.2108], ["Si", 0.6667, 0.3333, 0.2108], ["Si", 0.8333, 0.6667, 0.2108], ["Si", 0.8333, 0.1667, 0.2108], ["C", 0.1667, 0.6667, 0.224], ["C", 0.3333, 0.0, 0.224], ["C", 0.1667, 0.1667, 0.224], ["C", 0.3333, 0.5, 0.224], ["C", 0.5, 0.8333, 0.224], ["C", 0.5, 0.3333, 0.224], ["C", 0.6667, 0.6667, 0.224], ["C", 0.8333, 0.0, 0.224], ["C", 0.6667, 0.1667, 0.224], ["C", 0.8333, 0.5, 0.224], ["C", 0.0, 0.8333, 0.224], ["C", 0.0, 0.3333, 0.224], ["H", 0.1667, 0.6667, 0.2465], ["H", 0.3333, 0.0, 0.2465], ["H", 0.1667, 0.1667, 0.2465], ["H", 0.3333, 0.5, 0.2465], ["H", 0.5, 0.8333, 0.2465], ["H", 0.5, 0.3333, 0.2465], ["H", 0.6667, 0.6667, 0.2465], ["H", 0.8333, 0.0, 0.2465], ["H", 0.6667, 0.1667, 0.2465], ["H", 0.8333, 0.5, 0.2465], ["H", 0.0, 0.8333, 0.2465], ["H", 0.0, 0.3333, 0.2465], ["O", 0.1715, 0.8342, 0.6084], ["O", 0.0031, 0.2444, 0.7001], ["O", 0.9675, 0.1549, 0.922], ["O", 0.0778, 0.8121, 0.7007], ["O", 0.6987, 0.7123, 0.7619], ["Zn", 0.5456, 0.8484, 0.8823], ["Zn", 0.3424, 0.4912, 0.8131], ["Zn", 0.7195, 0.7525, 0.8392], ["O", 0.7115, 0.7025, 0.6584], ["O", 0.3314, 0.8522, 0.7187], ["O", 0.8857, 0.7335, 0.8192], ["O", 0.4875, 0.8317, 0.7693], ["Ti", 0.0143, 0.8342, 0.9378], ["Zn", 0.3242, 0.4977, 0.9473], ["O", 0.1963, 0.5554, 0.8092], ["Zn", 0.5696, 0.2576, 0.738], ["O", 0.7676, 0.3346, 0.7217], ["Ti", 0.6169, 0.7899, 0.7847], ["O", 0.3194, 0.3586, 0.7828], ["O", 0.1961, 0.6966, 0.6554], ["O", 0.1611, 0.3278, 0.9652], ["O", 0.2261, 0.8359, 0.8049], ["O", 0.8295, 0.6784, 0.6077], ["Zn", 0.6237, 0.6151, 0.7249], ["O", 0.3403, 0.9914, 0.6522], ["O", 0.5719, 0.7424, 0.7049], ["O", 0.3467, 0.67, 0.9652], ["O", 0.3407, 0.1768, 0.9636], ["O", 0.6529, 0.941, 0.9162], ["O", 0.7717, 0.9588, 0.7984], ["Zn", 0.0784, 0.8882, 0.8097], ["Zn", 0.8345, 0.6766, 0.7802], ["Zn", 0.9163, 0.6344, 0.8529], ["Ti", 0.188, 0.7338, 0.6943], ["O", 0.3048, 0.4938, 0.6602], ["Ti", 0.3544, 0.8468, 0.6341], ["Zn", 0.721, 0.412, 0.6852], ["O", 0.8592, 0.679, 0.9655], ["Ti", 0.4108, 0.1734, 0.6697], ["O", 0.0842, 0.5544, 0.708], ["O", 0.4921, 0.5007, 0.9655], ["Zn", 0.8213, 0.3448, 0.6308], ["O", 0.0267, 0.6974, 0.9142], ["Ti", 0.3255, 0.4853, 0.8889], ["Zn", 0.6648, 0.5022, 0.6314], ["O", 0.9136, 0.9287, 0.702], ["Zn", 0.5108, 0.3531, 0.9452], ["O", 0.6997, 0.0361, 0.7209], ["Ti", 0.8593, 0.214, 0.7258], ["O", 0.3303, 0.8405, 0.9206], ["O", 0.4543, 0.1516, 0.7045], ["Zn", 0.5073, 0.8547, 0.7283], ["Zn", 0.1763, 0.4371, 0.6941], ["O", 0.1693, 0.346, 0.6091], ["Zn", 0.1584, 0.1712, 0.9346], ["O", 0.816, 0.1654, 0.6078], ["Zn", 0.3232, 0.9938, 0.9447], ["Zn", 0.297, 0.0147, 0.7291], ["O", 0.3461, 0.7675, 0.8701], ["Zn", 0.0942, 0.122, 0.6988], ["O", 0.7634, 0.6515, 0.8686], ["O", 0.4169, 0.1063, 0.7649], ["O", 0.6707, 0.3456, 0.6073], ["O", 0.4869, 0.0014, 0.9659], ["Ti", 0.1996, 0.7024, 0.8997], ["O", 0.4978, 0.4969, 0.6098], ["O", 0.682, 0.8461, 0.607], ["Zn", 0.4979, 0.6628, 0.667], ["Ti", 0.3329, 0.3547, 0.7437], ["O", 0.0074, 0.5027, 0.6089], ["Ti", 0.7401, 0.0556, 0.8281], ["O", 0.6889, 0.1747, 0.656], ["O", 0.5445, 0.3607, 0.6621], ["O", 0.9634, 0.6235, 0.7652], ["O", 0.3009, 0.4766, 0.7258], ["Zn", 0.2844, 0.1567, 0.7828], ["Zn", 0.1885, 0.5181, 0.6298], ["O", 0.5244, 0.4137, 0.7373], ["O", 0.2342, 0.1703, 0.6667], ["Zn", 0.9833, 0.3107, 0.9462], ["O", 0.5431, 0.6642, 0.8142], ["Zn", 0.4325, 0.9665, 0.7899], ["O", 0.8228, 0.1423, 0.9658], ["O", 0.671, 0.848, 0.9658], ["O", 0.6751, 0.4914, 0.9192], ["O", 0.2202, 0.1565, 0.7326], ["O", 0.152, 0.8413, 0.9663], ["Zn", 0.7382, 0.9341, 0.6919], ["Ti", 0.6975, 0.6525, 0.9034], ["Zn", 0.9803, 0.1492, 0.7905], ["O", 0.9894, 0.9892, 0.6078], ["O", 0.7899, 0.6029, 0.708], ["O", 0.6661, 0.3396, 0.9652], ["O", 0.9826, 0.4759, 0.9635], ["Ti", 0.8139, 0.9899, 0.9376], ["O", 0.9826, 0.9852, 0.9647], ["Ti", 0.6755, 0.0352, 0.6354], ["O", 0.5811, 0.0528, 0.8182], ["Zn", 0.4962, 0.848, 0.9455], ["Zn", 0.3244, 0.3462, 0.6333], ["O", 0.3327, 0.6881, 0.6075], ["Zn", 0.2498, 0.7244, 0.8355], ["Zn", 0.1644, 0.0094, 0.6316], ["O", 0.5188, 0.6377, 0.8936], ["O", 0.3196, 0.3577, 0.915], ["O", 0.0981, 0.0628, 0.7982], ["Zn", 0.116, 0.6326, 0.7848], ["O", 0.8036, 0.9857, 0.6531], ["O", 0.5069, 0.9919, 0.6079], ["Zn", 0.9171, 0.5413, 0.7289], ["O", 0.3196, 0.1743, 0.6098], ["O", 0.0602, 0.5894, 0.858], ["Ti", 0.8973, 0.7713, 0.6859], ["O", 0.8481, 0.5121, 0.654], ["Zn", 0.0013, 0.6707, 0.6318], ["Ti", 0.8217, 0.8464, 0.6315], ["O", 0.9339, 0.228, 0.7592], ["O", 0.9875, 0.8433, 0.6505], ["O", 0.2089, 0.5367, 0.909], ["O", 0.2612, 0.4331, 0.8532], ["O", 0.5068, 0.8539, 0.6528], ["O", 0.8375, 0.8251, 0.9203], ["O", 0.9209, 0.2272, 0.8266], ["Zn", 0.8306, 0.5056, 0.9458], ["O", 0.6999, 0.9142, 0.8546], ["Zn", 0.0647, 0.416, 0.8396], ["O", 0.157, 0.9959, 0.922]]}, "structure_after_r2scan": {"lattice_angstrom": [[9.228, 5.328, 0.0], [-9.228, 5.328, 0.0], [0.0, 0.0, 47.767]], "sites_fractional": [["Si", 0.0024, 0.5009, 0.5737], ["Si", 0.1686, 0.8337, 0.5737], ["Si", 0.9999, 0.0004, 0.5736], ["Si", 0.1665, 0.3348, 0.5748], ["Si", 0.3356, 0.6705, 0.5731], ["Si", 0.3331, 0.1695, 0.5756], ["Si", 0.5001, 0.5004, 0.5754], ["Si", 0.6689, 0.8345, 0.5726], ["Si", 0.5035, 0.0016, 0.5735], ["Si", 0.6665, 0.3352, 0.5738], ["Si", 0.8336, 0.6684, 0.5731], ["Si", 0.8323, 0.1668, 0.5734], ["C", 0.1675, 0.6675, 0.5604], ["C", 0.3354, 0.0025, 0.5618], ["C", 0.1668, 0.1681, 0.5614], ["C", 0.3343, 0.5018, 0.5615], ["C", 0.5024, 0.8351, 0.5603], ["C", 0.4991, 0.3341, 0.5613], ["C", 0.6659, 0.6662, 0.5607], ["C", 0.8346, 0.0018, 0.5603], ["C", 0.667, 0.1683, 0.5605], ["C", 0.8354, 0.5019, 0.5609], ["C", 0.0019, 0.8344, 0.5606], ["C", 1.0, 0.3334, 0.5611], ["Si", 0.1664, 0.6666, 0.521], ["Si", 0.3338, 0.0009, 0.5216], ["Si", 0.1667, 0.167, 0.5215], ["Si", 0.3336, 0.5001, 0.5215], ["Si", 0.5004, 0.8335, 0.5208], ["Si", 0.4993, 0.3332, 0.5216], ["Si", 0.6659, 0.666, 0.5211], ["Si", 0.8338, 0.0005, 0.5209], ["Si", 0.6664, 0.1668, 0.521], ["Si", 0.8338, 0.5004, 0.5212], ["Si", 0.0005, 0.8334, 0.5211], ["Si", 1.0, 0.3331, 0.5213], ["C", 0.1667, 0.5, 0.5079], ["C", 0.3333, 0.8333, 0.5079], ["C", 0.1667, 1.0, 0.5079], ["C", 0.3333, 0.3333, 0.5079], ["C", 0.5, 0.6667, 0.5079], ["C", 0.5, 0.1667, 0.5079], ["C", 0.6667, 0.5, 0.5079], ["C", 0.8333, 0.8333, 0.5079], ["C", 0.6667, 1.0, 0.5079], ["C", 0.8333, 0.3333, 0.5079], ["C", 0.0, 0.6667, 0.5079], ["C", 0.0, 0.1667, 0.5079], ["Si", 0.1667, 0.5, 0.4683], ["Si", 0.3333, 0.8333, 0.4683], ["Si", 0.1667, 1.0, 0.4683], ["Si", 0.3333, 0.3333, 0.4683], ["Si", 0.5, 0.6667, 0.4683], ["Si", 0.5, 0.1667, 0.4683], ["Si", 0.6667, 0.5, 0.4683], ["Si", 0.8333, 0.8333, 0.4683], ["Si", 0.6667, 1.0, 0.4683], ["Si", 0.8333, 0.3333, 0.4683], ["Si", 0.0, 0.6667, 0.4683], ["Si", 0.0, 0.1667, 0.4683], ["C", 0.1667, 0.6667, 0.4551], ["C", 0.3333, 0.0, 0.4551], ["C", 0.1667, 0.1667, 0.4551], ["C", 0.3333, 0.5, 0.4551], ["C", 0.5, 0.8333, 0.4551], ["C", 0.5, 0.3333, 0.4551], ["C", 0.6667, 0.6667, 0.4551], ["C", 0.8333, 0.0, 0.4551], ["C", 0.6667, 0.1667, 0.4551], ["C", 0.8333, 0.5, 0.4551], ["C", 0.0, 0.8333, 0.4551], ["C", 0.0, 0.3333, 0.4551], ["Si", 0.1667, 0.6667, 0.4156], ["Si", 0.3333, 0.0, 0.4156], ["Si", 0.1667, 0.1667, 0.4156], ["Si", 0.3333, 0.5, 0.4156], ["Si", 0.5, 0.8333, 0.4156], ["Si", 0.5, 0.3333, 0.4156], ["Si", 0.6667, 0.6667, 0.4156], ["Si", 0.8333, 0.0, 0.4156], ["Si", 0.6667, 0.1667, 0.4156], ["Si", 0.8333, 0.5, 0.4156], ["Si", 0.0, 0.8333, 0.4156], ["Si", 0.0, 0.3333, 0.4156], ["C", 1.0, 0.5, 0.4025], ["C", 0.1667, 0.8333, 0.4025], ["C", 0.0, 0.0, 0.4025], ["C", 0.1667, 0.3333, 0.4025], ["C", 0.3333, 0.6667, 0.4025], ["C", 0.3333, 0.1667, 0.4025], ["C", 0.5, 0.5, 0.4025], ["C", 0.6667, 0.8333, 0.4025], ["C", 0.5, 1.0, 0.4025], ["C", 0.6667, 0.3333, 0.4025], ["C", 0.8333, 0.6667, 0.4025], ["C", 0.8333, 0.1667, 0.4025], ["Si", 1.0, 0.5, 0.3629], ["Si", 0.1667, 0.8333, 0.3629], ["Si", 0.0, 0.0, 0.3629], ["Si", 0.1667, 0.3333, 0.3629], ["Si", 0.3333, 0.6667, 0.3629], ["Si", 0.3333, 0.1667, 0.3629], ["Si", 0.5, 0.5, 0.3629], ["Si", 0.6667, 0.8333, 0.3629], ["Si", 0.5, 1.0, 0.3629], ["Si", 0.6667, 0.3333, 0.3629], ["Si", 0.8333, 0.6667, 0.3629], ["Si", 0.8333, 0.1667, 0.3629], ["C", 0.1667, 0.6667, 0.3497], ["C", 0.3333, 0.0, 0.3497], ["C", 0.1667, 0.1667, 0.3497], ["C", 0.3333, 0.5, 0.3497], ["C", 0.5, 0.8333, 0.3497], ["C", 0.5, 0.3333, 0.3497], ["C", 0.6667, 0.6667, 0.3497], ["C", 0.8333, 0.0, 0.3497], ["C", 0.6667, 0.1667, 0.3497], ["C", 0.8333, 0.5, 0.3497], ["C", 0.0, 0.8333, 0.3497], ["C", 0.0, 0.3333, 0.3497], ["H", 0.1667, 0.6667, 0.3273], ["H", 0.3333, 0.0, 0.3273], ["H", 0.1667, 0.1667, 0.3273], ["H", 0.3333, 0.5, 0.3273], ["H", 0.5, 0.8333, 0.3273], ["H", 0.5, 0.3333, 0.3273], ["H", 0.6667, 0.6667, 0.3273], ["H", 0.8333, 0.0, 0.3273], ["H", 0.6667, 0.1667, 0.3273], ["H", 0.8333, 0.5, 0.3273], ["H", 0.0, 0.8333, 0.3273], ["H", 0.0, 0.3333, 0.3273], ["Si", 0.9965, 0.494, 0.9986], ["Si", 0.1627, 0.8319, 0.0006], ["Si", 0.9956, 0.9951, 0.9995], ["Si", 0.1649, 0.33, 0.0004], ["Si", 0.3348, 0.6678, 0.9998], ["Si", 0.3333, 0.1673, 0.9992], ["Si", 0.4991, 0.5005, 0.9999], ["Si", 0.6674, 0.8338, 0.0002], ["Si", 0.4975, 0.0002, 0.0001], ["Si", 0.6646, 0.3315, 0.9997], ["Si", 0.837, 0.6679, 0.9997], ["Si", 0.8277, 0.1582, 0.0001], ["C", 0.1642, 0.6637, 0.0118], ["C", 0.3309, 0.9998, 0.0129], ["C", 0.1648, 0.1635, 0.0122], ["C", 0.3314, 0.4988, 0.013], ["C", 0.5, 0.8338, 0.0132], ["C", 0.4986, 0.3329, 0.0128], ["C", 0.6675, 0.666, 0.0123], ["C", 0.8328, 0.9973, 0.0139], ["C", 0.6652, 0.1656, 0.0129], ["C", 0.833, 0.4984, 0.0125], ["C", 0.9988, 0.8329, 0.0138], ["C", 0.9972, 0.3291, 0.0124], ["Si", 0.1659, 0.6657, 0.0522], ["Si", 0.3329, 0.0003, 0.0525], ["Si", 0.1663, 0.1657, 0.0523], ["Si", 0.333, 0.4998, 0.0526], ["Si", 0.5001, 0.8335, 0.0526], ["Si", 0.4996, 0.3331, 0.0525], ["Si", 0.6671, 0.6666, 0.0523], ["Si", 0.8333, 0.9994, 0.0529], ["Si", 0.6665, 0.1665, 0.0525], ["Si", 0.8335, 0.4998, 0.0523], ["Si", 0.9995, 0.8334, 0.0529], ["Si", 0.9993, 0.3326, 0.0524], ["C", 0.1667, 0.5, 0.0658], ["C", 0.3333, 0.8333, 0.0658], ["C", 0.1667, 1.0, 0.0658], ["C", 0.3333, 0.3333, 0.0658], ["C", 0.5, 0.6667, 0.0658], ["C", 0.5, 0.1667, 0.0658], ["C", 0.6667, 0.5, 0.0658], ["C", 0.8333, 0.8333, 0.0658], ["C", 0.6667, 1.0, 0.0658], ["C", 0.8333, 0.3333, 0.0658], ["C", 0.0, 0.6667, 0.0658], ["C", 0.0, 0.1667, 0.0658], ["Si", 0.1667, 0.5, 0.1054], ["Si", 0.3333, 0.8333, 0.1054], ["Si", 0.1667, 1.0, 0.1054], ["Si", 0.3333, 0.3333, 0.1054], ["Si", 0.5, 0.6667, 0.1054], ["Si", 0.5, 0.1667, 0.1054], ["Si", 0.6667, 0.5, 0.1054], ["Si", 0.8333, 0.8333, 0.1054], ["Si", 0.6667, 1.0, 0.1054], ["Si", 0.8333, 0.3333, 0.1054], ["Si", 0.0, 0.6667, 0.1054], ["Si", 0.0, 0.1667, 0.1054], ["C", 0.1667, 0.6667, 0.1186], ["C", 0.3333, 0.0, 0.1186], ["C", 0.1667, 0.1667, 0.1186], ["C", 0.3333, 0.5, 0.1186], ["C", 0.5, 0.8333, 0.1186], ["C", 0.5, 0.3333, 0.1186], ["C", 0.6667, 0.6667, 0.1186], ["C", 0.8333, 0.0, 0.1186], ["C", 0.6667, 0.1667, 0.1186], ["C", 0.8333, 0.5, 0.1186], ["C", 0.0, 0.8333, 0.1186], ["C", 0.0, 0.3333, 0.1186], ["Si", 0.1667, 0.6667, 0.1581], ["Si", 0.3333, 0.0, 0.1581], ["Si", 0.1667, 0.1667, 0.1581], ["Si", 0.3333, 0.5, 0.1581], ["Si", 0.5, 0.8333, 0.1581], ["Si", 0.5, 0.3333, 0.1581], ["Si", 0.6667, 0.6667, 0.1581], ["Si", 0.8333, 0.0, 0.1581], ["Si", 0.6667, 0.1667, 0.1581], ["Si", 0.8333, 0.5, 0.1581], ["Si", 0.0, 0.8333, 0.1581], ["Si", 0.0, 0.3333, 0.1581], ["C", 1.0, 0.5, 0.1712], ["C", 0.1667, 0.8333, 0.1712], ["C", 0.0, 0.0, 0.1712], ["C", 0.1667, 0.3333, 0.1712], ["C", 0.3333, 0.6667, 0.1712], ["C", 0.3333, 0.1667, 0.1712], ["C", 0.5, 0.5, 0.1712], ["C", 0.6667, 0.8333, 0.1712], ["C", 0.5, 1.0, 0.1712], ["C", 0.6667, 0.3333, 0.1712], ["C", 0.8333, 0.6667, 0.1712], ["C", 0.8333, 0.1667, 0.1712], ["Si", 1.0, 0.5, 0.2108], ["Si", 0.1667, 0.8333, 0.2108], ["Si", 0.0, 0.0, 0.2108], ["Si", 0.1667, 0.3333, 0.2108], ["Si", 0.3333, 0.6667, 0.2108], ["Si", 0.3333, 0.1667, 0.2108], ["Si", 0.5, 0.5, 0.2108], ["Si", 0.6667, 0.8333, 0.2108], ["Si", 0.5, 1.0, 0.2108], ["Si", 0.6667, 0.3333, 0.2108], ["Si", 0.8333, 0.6667, 0.2108], ["Si", 0.8333, 0.1667, 0.2108], ["C", 0.1667, 0.6667, 0.224], ["C", 0.3333, 0.0, 0.224], ["C", 0.1667, 0.1667, 0.224], ["C", 0.3333, 0.5, 0.224], ["C", 0.5, 0.8333, 0.224], ["C", 0.5, 0.3333, 0.224], ["C", 0.6667, 0.6667, 0.224], ["C", 0.8333, 0.0, 0.224], ["C", 0.6667, 0.1667, 0.224], ["C", 0.8333, 0.5, 0.224], ["C", 0.0, 0.8333, 0.224], ["C", 0.0, 0.3333, 0.224], ["H", 0.1667, 0.6667, 0.2465], ["H", 0.3333, 0.0, 0.2465], ["H", 0.1667, 0.1667, 0.2465], ["H", 0.3333, 0.5, 0.2465], ["H", 0.5, 0.8333, 0.2465], ["H", 0.5, 0.3333, 0.2465], ["H", 0.6667, 0.6667, 0.2465], ["H", 0.8333, 0.0, 0.2465], ["H", 0.6667, 0.1667, 0.2465], ["H", 0.8333, 0.5, 0.2465], ["H", 0.0, 0.8333, 0.2465], ["H", 0.0, 0.3333, 0.2465], ["O", 0.1748, 0.8319, 0.6085], ["O", 0.0097, 0.2306, 0.7014], ["O", 0.9715, 0.1513, 0.9226], ["O", 0.0776, 0.7929, 0.7004], ["O", 0.7076, 0.6985, 0.7613], ["Zn", 0.5516, 0.84, 0.8824], ["Zn", 0.3517, 0.4794, 0.8133], ["Zn", 0.7297, 0.7419, 0.8388], ["O", 0.7159, 0.696, 0.6583], ["O", 0.3364, 0.8398, 0.7189], ["O", 0.8932, 0.7196, 0.8185], ["O", 0.4977, 0.82, 0.7693], ["Ti", 0.0186, 0.8288, 0.9377], ["Zn", 0.3247, 0.5002, 0.9477], ["O", 0.2071, 0.5447, 0.8087], ["Zn", 0.5786, 0.2484, 0.7375], ["O", 0.7754, 0.3213, 0.7219], ["Ti", 0.6266, 0.7757, 0.7842], ["O", 0.3283, 0.3447, 0.7834], ["O", 0.2022, 0.69, 0.6552], ["O", 0.1638, 0.3274, 0.9653], ["O", 0.2371, 0.8243, 0.8048], ["O", 0.831, 0.676, 0.6078], ["Zn", 0.6299, 0.6016, 0.7238], ["O", 0.3431, 0.986, 0.6525], ["O", 0.5739, 0.7281, 0.7048], ["O", 0.3482, 0.6718, 0.9655], ["O", 0.3385, 0.1737, 0.9639], ["O", 0.6566, 0.9353, 0.9161], ["O", 0.7825, 0.9413, 0.7988], ["Zn", 0.0868, 0.8732, 0.8093], ["Zn", 0.8451, 0.6644, 0.7792], ["Zn", 0.9209, 0.6194, 0.8532], ["Ti", 0.1937, 0.7219, 0.6938], ["O", 0.3091, 0.4867, 0.6601], ["Ti", 0.3612, 0.8443, 0.6336], ["Zn", 0.7275, 0.3935, 0.6838], ["O", 0.863, 0.6775, 0.9655], ["Ti", 0.4123, 0.1672, 0.6699], ["O", 0.0918, 0.5414, 0.7074], ["O", 0.4912, 0.5, 0.9655], ["Zn", 0.8262, 0.3422, 0.6295], ["O", 0.0364, 0.6972, 0.9132], ["Ti", 0.3325, 0.4758, 0.8895], ["Zn", 0.6659, 0.4968, 0.6314], ["O", 0.9151, 0.9114, 0.7024], ["Zn", 0.5077, 0.3521, 0.945], ["O", 0.7064, 0.0217, 0.7214], ["Ti", 0.8644, 0.1996, 0.7264], ["O", 0.337, 0.8406, 0.9207], ["O", 0.4615, 0.1429, 0.7042], ["Zn", 0.5118, 0.8411, 0.728], ["Zn", 0.1821, 0.4226, 0.6938], ["O", 0.169, 0.3428, 0.6092], ["Zn", 0.1613, 0.1671, 0.9365], ["O", 0.8188, 0.1632, 0.608], ["Zn", 0.3258, 0.9924, 0.9452], ["Zn", 0.3092, 0.0045, 0.729], ["O", 0.3511, 0.7603, 0.8704], ["Zn", 0.0961, 0.1042, 0.6999], ["O", 0.7717, 0.6423, 0.8683], ["O", 0.4284, 0.0953, 0.7651], ["O", 0.671, 0.3414, 0.6076], ["O", 0.4889, 0.0004, 0.966], ["Ti", 0.2088, 0.6992, 0.9006], ["O", 0.5007, 0.4966, 0.6099], ["O", 0.6849, 0.8439, 0.6072], ["Zn", 0.5037, 0.657, 0.6659], ["Ti", 0.3386, 0.3418, 0.7442], ["O", 0.0104, 0.5014, 0.6087], ["Ti", 0.7516, 0.0424, 0.828], ["O", 0.6981, 0.1739, 0.6568], ["O", 0.5483, 0.3537, 0.6624], ["O", 0.9747, 0.6115, 0.7645], ["O", 0.3026, 0.4613, 0.7265], ["Zn", 0.2912, 0.1417, 0.7819], ["Zn", 0.1929, 0.5156, 0.6294], ["O", 0.53, 0.4023, 0.7377], ["O", 0.2363, 0.1616, 0.6682], ["Zn", 0.9843, 0.3074, 0.9468], ["O", 0.5533, 0.652, 0.814], ["Zn", 0.4442, 0.955, 0.7898], ["O", 0.824, 0.1398, 0.9659], ["O", 0.674, 0.8472, 0.966], ["O", 0.6794, 0.4896, 0.9194], ["O", 0.2258, 0.1413, 0.734], ["O", 0.1538, 0.8385, 0.9663], ["Zn", 0.7416, 0.92, 0.6916], ["Ti", 0.7052, 0.6498, 0.9031], ["Zn", 0.9882, 0.1315, 0.7903], ["O", 0.9909, 0.9858, 0.6081], ["O", 0.793, 0.586, 0.7073], ["O", 0.6617, 0.3361, 0.9654], ["O", 0.982, 0.4731, 0.9636], ["Ti", 0.8175, 0.9863, 0.9381], ["O", 0.9839, 0.983, 0.9648], ["Ti", 0.6817, 0.0338, 0.6356], ["O", 0.5934, 0.0409, 0.818], ["Zn", 0.5013, 0.848, 0.946], ["Zn", 0.3264, 0.3429, 0.6319], ["O", 0.3363, 0.6866, 0.6075], ["Zn", 0.2556, 0.7087, 0.8358], ["Zn", 0.1685, 0.0031, 0.6312], ["O", 0.5244, 0.6307, 0.8936], ["O", 0.3288, 0.3494, 0.9152], ["O", 0.1085, 0.0499, 0.7987], ["Zn", 0.1287, 0.6228, 0.7842], ["O", 0.8073, 0.9802, 0.6534], ["O", 0.511, 0.9909, 0.6083], ["Zn", 0.9246, 0.5311, 0.7277], ["O", 0.3214, 0.1719, 0.6102], ["O", 0.0634, 0.5724, 0.857], ["Ti", 0.8989, 0.7565, 0.6848], ["O", 0.8542, 0.5083, 0.6538], ["Zn", 0.005, 0.6669, 0.6308], ["Ti", 0.8261, 0.8435, 0.6307], ["O", 0.9352, 0.21, 0.7602], ["O", 0.9925, 0.8384, 0.6505], ["O", 0.2227, 0.5339, 0.9105], ["O", 0.2687, 0.4239, 0.8536], ["O", 0.5117, 0.8504, 0.6531], ["O", 0.8431, 0.8215, 0.9201], ["O", 0.9319, 0.2125, 0.8266], ["Zn", 0.8274, 0.4995, 0.9468], ["O", 0.7074, 0.9013, 0.8547], ["Zn", 0.074, 0.403, 0.8391], ["O", 0.1605, 0.9932, 0.9225]]}, "definitions": "The barrier for holes is the channel's valence edge less the insulator's, and that for electrons is the insulator's conduction edge less the channel's. By our own rule, the glass's valence edge passes over one filled level for every 20 anions, which in oxides usually puts it 0.2 to 0.7 eV under the highest, and with nitrogen can put it further. Its conduction edge passes over up to as many empty levels that are spread over fewer than ten atoms.", "run_times": ["r²SCAN and HSE06 on the channel's crystal (8 atoms): 8 s on 16 vCPUs (Intel Xeon).", "melt, quench and vibrations of the glass with PET-MAD, 6 runs (124 atoms): 2,600 to 3,142 s each on 4 vCPUs (AMD EPYC).", "r²SCAN relaxation of the glass in the DFT code, 6 runs (124 atoms): 195 to 1,601 s each on 16 vCPUs (AMD EPYC, Intel Xeon).", "levels of the glass in the DFT code, once with HSE06 and twice with dielectric-dependent PBE0, 6 runs (124 atoms): 443 to 730 s each on 16 vCPUs (AMD EPYC, Intel Xeon).", "melt and quench of the insulator on the channel with PET-MAD, 10 runs (295 atoms): 630 to 1,746 s each on 16 vCPUs (AMD EPYC, Intel Xeon).", "r²SCAN relaxation of the stack in the DFT code, 10 runs (391 atoms): 179 to 427 s each on 16 vCPUs (AMD EPYC, Intel Xeon)."]}